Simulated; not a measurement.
{"material": "amorphous SiO₂/largely crystalline HfO₂ with an oxide layer of 75% Tc and 25% Ge", "family": "dipole layers between amorphous silica and largely crystalline hafnia", "design": {"dopant": "Ge", "codopant": "Tc", "share": 75}, "added_cations_1e14_per_cm2": {"Ge": 1.81, "Tc": 5.44}, "method": "Learned potentials made this structure. NEP89 quenched the two films, and PET-MAD relaxed them, and then, with every mass set to 25 u, melted the middle of the stack at 5000 K, held it at 3200 K for 4.5 ps, cooled it to 1400 K in 9 ps and then to 100 K, and relaxed it. r²SCAN at 500 eV (PAW, Γ point, dipole correction) then relaxed it for up to 12 steps, towards 0.12 eV/Å. Atoms tagged 0 stayed where the potentials put them, and those tagged 2 moved as one body. The undoped stacks' and crystalline oxides' values were calculated beforehand in the DFT code, with the same PAW files. A threshold shift is the vacuum step of a blank, which is the same stack with a layer of HfO₂, less this stack's. In trials with Tc alone, no chain of bonds joined the silica to the hafnia in 8 of 11 cells. The shift of such a cell is that of two separate faces with the oxide between them, and not of a bonded gate stack.", "check_against_measurements": "This method missed its check: for six elements, differences between mean shifts were 0.32 V off, where 0.25 was allowed and predicting no change gives 0.44. That supports a large change's direction, and not its size. The other quantities are unchecked. No measured shift was compared for Ge. No measured shift was compared for Tc.", "limits": "There is no silicon channel, gate metal or fixed charge, and the layer was put at the interface by hand. The potentials have no explicit long-range electrostatics. PET-MAD's energies favour large dipoles more than r²SCAN's do, so it probably exaggerates differences between layers. The slab's free faces can set its gap. The melt's height is fixed by an assumed volume for each oxide, which the added thickness mostly repeats.", "note": "This is one small glass. Its step scatters from glass to glass by 0.6 to 1.2 V, depending on the layer, so only the mean of many is a prediction. A state's shares are as the DFT code divides it among the atoms, and another division would give other shares.", "zero_of_the_shifts": "The blank only adds HfO₂ to HfO₂, which should shift nothing, yet its vacuum step lies 0.26 ± 0.05 V from that of the stack with no layer, for an unknown cause. So the zero of these shifts is unsure by about that much, and those from the blank were mostly more negative than the measured ones.", "r2SCAN": {"vacuum_step_hafnia_less_silica_eV": -2.289, "slab_gap_eV": 2.243, "highest_filled_state_shares": {"O": 0.94, "Si": 0.0, "Hf": 0.05, "Tc": 0.0, "Ge": 0.0}, "lowest_empty_state_shares": {"O": 0.48, "Si": 0.0, "Hf": 0.02, "Tc": 0.49, "Ge": 0.01}, "threshold_shift_V": 0.667, "largest_force_left_eV_per_angstrom": 0.248, "dopants": {"Ge": {"effective_coordination_number": 4.4, "oxygen_bond_angstrom": 1.785, "share_of_its_oxygens_on_Si": 0.0, "share_of_its_oxygens_on_Hf": 0.67}, "Tc": {"effective_coordination_number": 3.87, "oxygen_bond_angstrom": 1.713, "share_of_its_oxygens_on_Si": 0.0, "share_of_its_oxygens_on_Hf": 0.29}}, "Si_O_Si_bridges": 48, "oxygens_on_one_Si": 0, "O_O_bonds": 0}, "structure_from_the_learned_potentials": {"cell_angstrom": [10.5, 10.5, 31.0], "elements": "O Si O Si O O O Si Si Si Si O O O O O O O Si O O O O O O O O Si Si O O O Si Si Si Si O O O O O Si O Si Si O O Si O O O Si Si Si O O Si O O O O O O O O O O Si Si O O Si O O O O Hf O Hf O Hf O O O O O O O Hf O O O O Hf O Hf Hf Hf Hf Hf O O O O O O O O Hf Hf O O O O O O O O Hf Hf O O Hf O Hf O O Hf O Hf O Hf O O Hf O Hf O Hf Hf O Hf O O O O O O O Tc Tc O Ge O O O O O Ge O O O Tc O O Tc O O O O O Tc O Tc O O O", "tags": "111000110111011110001100110111010010110011110001111000000001000001000001122112111111121221121221221122221211112111222112122222222112112122121122111111111111111111111111111111111", "positions_angstrom": [[8.339, 5.436, 11.823], [3.471, 2.259, 11.73], [6.51, 2.345, 9.762], [8.991, 2.382, 6.114], [5.299, 9.043, 7.013], [9.316, 6.219, 5.028], [2.46, 1.203, 12.442], [8.91, 0.85, 11.247], [4.609, 7.704, 7.596], [2.138, 4.861, 11.123], [6.381, 2.408, 11.392], [1.78, 0.139, 10.135], [9.418, 9.768, 7.375], [10.4, 1.35, 11.673], [7.147, 5.286, 9.509], [2.985, 6.281, 11.091], [4.375, 5.163, 9.257], [3.86, 3.095, 7.901], [1.38, 1.75, 6.473], [6.755, 5.609, 5.02], [2.986, 3.786, 12.012], [4.513, 7.708, 9.229], [10.026, 8.776, 5.027], [5.055, 3.831, 5.761], [6.302, 3.966, 11.757], [8.767, 1.084, 9.646], [8.08, 2.36, 7.468], [4.391, 6.446, 10.26], [9.795, 5.822, 11.21], [9.98, 7.306, 11.794], [10.437, 7.407, 7.225], [7.686, 1.626, 11.989], [5.292, 5.45, 5.694], [2.692, 6.386, 6.045], [2.718, 0.994, 9.156], [8.342, 5.941, 8.653], [5.681, 6.418, 11.26], [9.68, 5.713, 9.579], [0.071, 2.704, 6.386], [8.96, 0.892, 5.409], [1.98, 4.349, 9.569], [1.272, 0.442, 11.65], [0.615, 5.004, 11.676], [10.124, 8.786, 11.251], [9.948, 10.167, 5.877], [8.339, 5.241, 7.213], [8.464, 3.611, 5.195], [7.507, 1.546, 8.747], [8.832, 9.747, 11.527], [0.848, 9.446, 12.094], [5.01, 1.857, 12.071], [4.161, 2.634, 6.379], [5.199, 0.071, 7.528], [8.218, 5.172, 5.594], [0.951, 0.298, 5.874], [2.693, 2.35, 5.707], [10.4, 7.28, 5.594], [2.547, 5.174, 7.138], [3.906, 0.121, 8.506], [10.329, 8.698, 9.627], [8.208, 7.57, 8.494], [5.4, 6.366, 7.061], [3.919, 6.022, 5.01], [6.625, 0.3, 8.235], [1.715, 1.569, 8.036], [3.37, 2.096, 10.13], [4.995, 1.237, 6.402], [9.597, 8.398, 8.225], [3.162, 4.442, 8.466], [3.12, 7.67, 6.939], [1.366, 6.71, 5.193], [6.878, 5.312, 11.116], [2.882, 5.774, 21.478], [1.76, 9.72, 25.985], [1.762, 6.222, 25.99], [9.486, 7.981, 20.907], [1.204, 4.457, 21.62], [1.759, 2.719, 25.986], [7.817, 8.137, 22.219], [2.863, 3.105, 21.735], [9.594, 0.996, 21.684], [0.542, 6.259, 22.41], [4.549, 7.342, 19.846], [7.954, 6.249, 22.646], [5.263, 6.283, 22.372], [4.166, 4.472, 23.976], [8.399, 6.056, 18.936], [9.415, 4.477, 23.975], [2.911, 7.97, 25.561], [4.502, 0.814, 20.962], [8.041, 10.202, 22.048], [9.419, 7.969, 23.976], [8.003, 2.282, 21.845], [2.908, 0.97, 25.558], [6.686, 0.972, 24.172], [8.134, 4.372, 22.133], [0.325, 9.72, 24.456], [5.576, 6.221, 24.46], [0.96, 8.087, 21.596], [6.164, 6.03, 19.499], [9.412, 0.976, 23.973], [1.44, 4.472, 24.171], [9.452, 9.724, 25.924], [9.45, 2.724, 25.926], [6.851, 0.627, 16.873], [9.453, 6.221, 25.932], [9.64, 4.587, 20.905], [5.735, 9.373, 22.303], [2.774, 0.985, 21.678], [4.503, 4.414, 21.685], [6.69, 4.473, 24.17], [1.894, 3.719, 15.102], [0.343, 2.615, 22.352], [0.04, 5.484, 17.172], [4.162, 0.971, 23.976], [7.013, 6.221, 25.989], [4.203, 9.722, 25.934], [1.796, 0.969, 19.988], [9.881, 4.283, 18.889], [8.157, 0.972, 25.558], [7.065, 7.719, 20.383], [4.203, 6.219, 25.929], [8.162, 7.971, 25.56], [1.445, 7.971, 24.17], [2.908, 4.469, 25.56], [7.009, 2.723, 25.987], [6.693, 7.97, 24.172], [5.572, 2.723, 24.46], [7.011, 9.72, 25.986], [4.334, 8.003, 21.737], [0.326, 9.92, 22.376], [5.573, 9.72, 24.461], [5.556, 2.755, 22.408], [2.984, 4.692, 17.496], [0.323, 2.722, 24.457], [7.675, 8.854, 18.224], [8.16, 4.472, 25.559], [1.437, 0.971, 24.169], [6.372, 0.962, 21.712], [0.325, 6.222, 24.46], [6.645, 4.628, 20.818], [2.859, 6.123, 19.218], [4.168, 7.977, 23.979], [4.199, 2.721, 25.928], [10.052, 8.081, 18.084], [2.765, 9.226, 21.866], [8.195, 3.671, 17.692], [1.272, 4.767, 19.612], [3.023, 7.274, 17.511], [10.118, 0.553, 15.758], [6.556, 10.252, 18.259], [8.561, 6.937, 15.89], [0.312, 0.967, 19.053], [9.218, 9.649, 15.491], [6.862, 0.758, 19.673], [9.923, 2.383, 19.65], [0.442, 0.392, 17.398], [0.797, 0.707, 14.58], [8.697, 7.764, 19.338], [3.057, 9.159, 15.352], [0.652, 3.046, 17.577], [3.091, 1.967, 16.819], [2.173, 3.369, 16.72], [9.102, 1.89, 15.663], [5.419, 7.986, 16.109], [3.75, 7.735, 15.927], [7.322, 4.536, 15.116], [1.644, 7.582, 19.888], [5.683, 2.978, 16.599], [4.954, 9.793, 18.287], [3.506, 6.484, 14.82], [6.846, 4.174, 16.676], [0.69, 7.582, 15.471], [10.07, 7.066, 16.597], [4.472, 4.824, 19.681], [9.762, 10.406, 19.939], [6.112, 5.576, 17.486]]}, "structure_after_r2SCAN": {"cell_angstrom": [10.5, 10.5, 31.0], "elements": "O Si O Si O O O Si Si Si Si O O O O O O O Si O O O O O O O O Si Si O O O Si Si Si Si O O O O O Si O Si Si O O Si O O O Si Si Si O O Si O O O O O O O O O O Si Si O O Si O O O O Hf O Hf O Hf O O O O O O O Hf O O O O Hf O Hf Hf Hf Hf Hf O O O O O O O O Hf Hf O O O O O O O O Hf Hf O O Hf O Hf O O Hf O Hf O Hf O O Hf O Hf O Hf Hf O Hf O O O O O O O Tc Tc O Ge O O O O O Ge O O O Tc O O Tc O O O O O Tc O Tc O O O", "tags": "111000110111011110001100110111010010110011110001111000000001000001000001122112111111121221121221221122221211112111222112122222222112112122121122111111111111111111111111111111111", "positions_angstrom": [[8.331, 5.431, 11.823], [3.454, 2.248, 11.736], [6.501, 2.34, 9.759], [8.991, 2.382, 6.114], [5.299, 9.043, 7.013], [9.316, 6.219, 5.028], [2.434, 1.194, 12.451], [8.901, 0.844, 11.235], [4.609, 7.704, 7.596], [2.13, 4.857, 11.119], [6.37, 2.4, 11.384], [1.787, 0.12, 10.131], [9.418, 9.768, 7.375], [10.397, 1.345, 11.637], [7.144, 5.289, 9.507], [2.982, 6.272, 11.092], [4.375, 5.156, 9.264], [3.86, 3.095, 7.901], [1.38, 1.75, 6.473], [6.755, 5.609, 5.02], [2.962, 3.774, 12.022], [4.511, 7.703, 9.229], [10.026, 8.776, 5.027], [5.055, 3.831, 5.761], [6.3, 3.957, 11.748], [8.755, 1.076, 9.639], [8.08, 2.36, 7.468], [4.387, 6.442, 10.259], [9.787, 5.823, 11.211], [9.952, 7.308, 11.799], [10.437, 7.407, 7.225], [7.679, 1.62, 11.983], [5.292, 5.45, 5.694], [2.692, 6.386, 6.045], [2.715, 0.988, 9.152], [8.342, 5.941, 8.653], [5.676, 6.411, 11.262], [9.676, 5.714, 9.582], [0.071, 2.704, 6.386], [8.96, 0.892, 5.409], [1.981, 4.338, 9.571], [1.261, 0.434, 11.632], [0.613, 5.015, 11.673], [10.113, 8.783, 11.248], [9.948, 10.167, 5.877], [8.339, 5.241, 7.213], [8.464, 3.611, 5.195], [7.503, 1.547, 8.741], [8.822, 9.744, 11.528], [0.838, 9.444, 12.092], [4.997, 1.854, 12.071], [4.161, 2.634, 6.379], [5.199, 0.071, 7.528], [8.218, 5.172, 5.594], [0.951, 0.298, 5.874], [2.693, 2.35, 5.707], [10.4, 7.28, 5.594], [2.547, 5.174, 7.138], [3.906, 0.121, 8.506], [10.327, 8.695, 9.63], [8.208, 7.57, 8.494], [5.4, 6.366, 7.061], [3.919, 6.022, 5.01], [6.625, 0.3, 8.235], [1.715, 1.569, 8.036], [3.354, 2.088, 10.139], [4.995, 1.237, 6.402], [9.597, 8.398, 8.225], [3.162, 4.442, 8.466], [3.12, 7.67, 6.939], [1.366, 6.71, 5.193], [6.873, 5.307, 11.11], [1.72, 5.803, 21.421], [0.563, 9.739, 25.95], [0.564, 6.241, 25.955], [8.268, 8.083, 20.857], [0.042, 4.477, 21.539], [0.561, 2.738, 25.951], [6.579, 8.137, 22.176], [1.681, 3.138, 21.749], [8.389, 0.98, 21.724], [-0.636, 6.273, 22.364], [3.369, 7.326, 19.811], [6.801, 6.259, 22.61], [4.1, 6.303, 22.339], [2.968, 4.491, 23.941], [7.241, 6.205, 18.849], [8.218, 4.497, 23.94], [1.714, 7.99, 25.526], [3.28, 0.85, 21.009], [6.833, 10.212, 22.06], [8.221, 7.989, 23.942], [6.83, 2.309, 21.762], [1.71, 0.989, 25.524], [5.489, 0.992, 24.138], [7.031, 4.406, 22.02], [-0.872, 9.739, 24.421], [4.379, 6.241, 24.426], [-0.26, 8.092, 21.531], [5.002, 6.05, 19.436], [8.214, 0.996, 23.938], [0.243, 4.491, 24.136], [8.254, 9.743, 25.889], [8.252, 2.743, 25.891], [5.086, 0.72, 16.931], [8.256, 6.241, 25.897], [8.501, 4.661, 20.764], [4.525, 9.367, 22.26], [1.56, 1.014, 21.712], [3.343, 4.433, 21.633], [5.493, 4.492, 24.135], [0.647, 4.529, 14.816], [-0.885, 2.654, 22.297], [-0.808, 5.931, 17.321], [2.964, 0.99, 23.941], [5.815, 6.24, 25.954], [3.005, 9.742, 25.899], [0.561, 1.081, 20.038], [8.792, 4.495, 18.71], [6.96, 0.991, 25.523], [5.842, 7.737, 20.346], [3.005, 6.238, 25.894], [6.964, 7.99, 25.525], [0.248, 7.99, 24.135], [1.71, 4.488, 25.525], [5.812, 2.743, 25.952], [5.495, 7.989, 24.137], [4.375, 2.742, 24.425], [5.814, 9.739, 25.952], [3.124, 7.998, 21.689], [-0.852, 9.937, 22.352], [4.376, 9.74, 24.426], [4.385, 2.786, 22.371], [1.882, 4.922, 17.345], [-0.875, 2.741, 24.422], [6.513, 9.125, 18.317], [6.962, 4.491, 25.524], [0.239, 0.99, 24.134], [5.184, 0.993, 21.651], [-0.873, 6.242, 24.425], [5.506, 4.662, 20.758], [1.697, 6.148, 19.143], [2.97, 7.996, 23.944], [3.002, 2.74, 25.893], [8.854, 8.357, 18.104], [1.55, 9.215, 21.807], [7.214, 4.066, 17.269], [0.199, 4.712, 19.538], [1.955, 7.505, 17.518], [8.996, 0.579, 15.797], [5.069, 10.252, 18.281], [7.666, 6.985, 15.801], [-0.865, 1.099, 19.026], [8.137, 9.612, 15.767], [5.588, 0.797, 19.633], [8.761, 2.587, 19.239], [-0.544, 0.6, 17.364], [-0.441, 0.65, 14.509], [7.459, 7.924, 19.279], [2.192, 9.637, 15.702], [-0.508, 3.412, 17.14], [1.854, 2.418, 16.066], [0.981, 3.83, 16.31], [7.89, 1.832, 15.68], [4.525, 8.599, 16.86], [2.928, 8.231, 16.236], [6.052, 5.011, 14.839], [0.417, 7.542, 19.834], [4.733, 3.173, 16.297], [3.495, 9.941, 18.76], [3.097, 7.152, 14.963], [5.75, 4.49, 16.395], [-0.246, 7.965, 15.543], [9.081, 7.407, 16.594], [3.306, 4.836, 19.631], [8.548, 10.587, 19.912], [4.924, 5.721, 17.393]]}, "run_times": ["melt and quench of 2 cells with the learned potential PET-MAD, 64 runs (177 atoms): 2,318 to 9,558 s each on 4 vCPUs (AMD EPYC, Intel Xeon).", "r²SCAN relaxation, 124 runs (177 atoms): 171 to 2,116 s each on 16 vCPUs (AMD EPYC, Intel Xeon).", "HSE06 single point, 3 runs (177 atoms): 938 to 993 s each on 16 vCPUs (AMD EPYC)."]}